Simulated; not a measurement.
{"formula": "Cr2B3", "space_group": "Cmcm", "property": "electron–phonon coupling and superconductivity", "method": {"name": "An attempt at harmonic phonons and their coupling to the electrons by linear response in r²SCAN, without spin–orbit coupling, and then at the isotropic Eliashberg equations, with an assumed μ* of 0.13, the conventional value (arXiv:cond-mat/9604124), which we take at the phonons' root mean square energy", "program": "dft", "known_error": "In our tests on 39 superconductors it gave 0.3 to 5.5 times the measured transition temperature, and typically 1.3 times, on 20 its λ was typically 1.5 times the value inferred from experiment, and a few metals that hardly superconduct, or don't, got transitions of up to 12 K."}, "notes": ["Spin fluctuations are left out, and if they are strong here they would lower the transition, or remove it.", "In our test, V and two compounds of Ni got three to five times their measured transitions, and other crystals that are rich in V, Cr or Ni may too.", "The remaining notes are on the crystal's structure and ground state.", "r²SCAN puts the magnetic metals Cr, Fe and Co too low in energy beside many of their compounds, so one that has been made can seem unstable, most of all where that element is among its competing phases.", "r²SCAN can give a metal moments that are too large, or that the real one lacks, and can choose the wrong order."], "caution": "Some of these results are doubtful; see the notes after them.", "structure": {"cell": {"a": 3.012, "b": 18.014, "c": 2.935}, "sites": [["Cr", "4c", 0, 0.0731, 0.25], ["Cr", "4c", 0, 0.7964, 0.25], ["B", "4c", 0, 0.3813, 0.25], ["B", "4c", 0, 0.4762, 0.25], ["B", "4c", 0, 0.6722, 0.25]], "relaxed_in": "r²SCAN", "starting_structure": "a measured one from the Crystallography Open Database"}, "values": {"electron_phonon_coupling_lambda": null, "superconducting_temperature_K": null}, "ground_state": {"method": "r²SCAN", "program": "dft", "energy_above_hull_meV_per_atom": 12, "magnetic_order": "antiferromagnetic"}, "notes_on_the_results": {"notes": ["No value is given. The ground state has moments, which a run in PBEsol didn't keep, and this calculation is of the crystal without them.", "The run's numbers follow all the same. They may be far off.", "The DFT code relaxed the crystal again in r²SCAN, where its volume is 3.1% smaller and its cell's proportions change by 4%. Linear response gave its harmonic phonons and their coupling to the electrons, on a mesh that stands for a supercell 12 Å wide. The electrons' smearing of 0.4 eV, with which the phonons were calculated, can hide a weak charge-density wave. For the sums over the Fermi surface, the phonons and their coupling were interpolated onto a much denser mesh.", "Coupling: λ = 0.53, with 0.59 states per eV per atom at r²SCAN's Fermi level. The phonons that couple have a logarithmic mean of 34.8 meV and a root mean square of 43.1 meV, so λ⟨ω²⟩ = 995 meV². That product goes inversely as the mass of the atoms that move, so it weighs light atoms most, and compares the strength of scattering only between crystals of like masses. The highest phonon is 123.7 meV.", "Phonons under 30.6 meV give half of λ. By wavevector, the 43% of the zone that couples most strongly gives half. The three lowest of the 30 branches give 25%. By the atoms that move, Cr gives 0.42 and B gives 0.12.", "Transition: the isotropic Eliashberg equations give 3.7 K with an assumed repulsion of μ* = 0.13 at the phonons' root mean square energy, 5.9 K with 0.10 and 2.1 K with 0.16. McMillan's formula gives 4.1 K, and Allen and Dynes's 4.2 K.", "The anisotropic equations, which let the gap vary over the Fermi surface as it can in a clean crystal, and follow the density of states away from the Fermi level, give 4.7 K. At a quarter of that temperature, the middle 90% of the states at the Fermi level have gaps of 0.40 to 0.87 meV, a spread of 70% of their mean.", "The coupling makes the electrons 1 + λ = 1.53 times as heavy, and with that their heat capacity over the temperature is γ = 10.62 mJ/(mol K²) per formula unit. The bands alone give a plasma energy of E = 4.3 eV and a Fermi speed of v = 0.30 × 10⁶ m/s, in the mean over directions. Without defects, the London penetration depth is then ħc√(1 + λ)/E = 57 nm. Mitrović's fit gives a superconducting gap of Δ = 0.558 meV for the isotropic transition, and so a coherence length of ħv/(πΔ(1 + λ)) = 74.2 nm.", "With an eighth of the points on the mesh for the Fermi surface, λ comes out 4% lower, and the transition 0.7 K lower. The full mesh's density of states is within 3% of the converged one. The phonons' own mesh wasn't refined. At q = (0, 1, 0), q = (0, 1, 0.5), q = (0.5, 0.5, 0) and q = (0.5, 0.5, 0.5) in the reciprocal axes of the cell that is given, where a distortion would double the primitive cell, the phonons are merely interpolated, so an instability there could be missed.", "The remaining notes are on the crystal's structure and ground state.", "In its magnetic order, a distortion strains the crystal by up to 0.2% and shifts atoms by up to 0.01 Å, which is averaged out in the structure that is given."]}, "run_times": {"this_property": ["r²SCAN single point, 2 runs (10 atoms): 8 s (120 k-points) and 18 s (1,512 k-points) on 4 vCPUs (AMD EPYC).", "r²SCAN relaxation (10 atoms, 528 k-points, 7 steps): 8 s on 16 vCPUs (AMD EPYC).", "r²SCAN DFPT electron–phonon coupling with its ground state, Boltzmann resistivity and Eliashberg equations (10 atoms, 540 k-points, 20-point q-mesh, 10,240-point fine k- and q-mesh): 2.3 h on 60 vCPUs (Intel Xeon).", "Together these used 135 vCPU-hours."]}}